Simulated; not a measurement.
{"material": "LiAu3Sn4", "space_group": "P6_3mc (186)", "method": "Plane-wave PAW DFT in our DFT code, on a perfect, fully ordered crystal, which may really be disordered, or stable only at another pressure or temperature. The main method, r²SCAN, relaxed it at 0 K within its space group, and searched its primitive cell for a lower electronic or magnetic state. Its Fermi surface is in r²SCAN, PBEsol, LAK (the meta-GGA of Lebeda, Aschebrock and Kümmel), HSE06 and r²SCAN with spin–orbit coupling, all from that structure and any moments, with no further search. Spin–orbit coupling is left out unless it's named. The interpolated bands were cut into sheets at a row of energies, for a thermal mean at 295 K, and Chambers's formula was summed over the electrons' semiclassical orbits on them, without magnetic breakdown. Except in any section on phonons, the scattering isn't calculated. Every state is assumed to have either the same mean free path λ or the same relaxation time, whose size then cancels from the weak-field Hall coefficient. In r²SCAN with spin–orbit coupling the sheets are the program's coarser ones, since the run with the usual ones failed. The Hall tensors for assumed scattering in r²SCAN with spin–orbit coupling, at 295 K, and any bands' parts of them, come instead from further runs, in which our own code summed the weak-field limit of Chambers's formula over the sheets' triangles, with no orbits. Those sheets were cut at the usual accuracy, though in r²SCAN with spin–orbit coupling without the program's optional refinement.", "definitions": "The Hall tensor R is that of E = (R B) × J, and is negative for electrons. Its mean is a third of its trace. The Hall density is 1/|eR|, from that mean, and counts the carriers only for a single round pocket. ρλ is the resistivity times an equal path, and its mean is that of the mean conductivity. The Hall mobility is the size of the mean R over the mean resistivity, so in an anisotropic metal it mixes directions. It's left out where the anisotropy is extreme, or puts it above the mobility for every choice of axes. The ballistic conductance is per area of the named plane. x lies along a, y in the plane of a and b, and z at right angles to both.", "tests": "Our tests, as shares of a Hall tensor's largest component (or of 0.5e-10 m³/C, if that is more), for assumed scattering: in the main method, finer meshes and sheets moved about 4,000 metals' tensors at 0 K by a median 0.3%, about one in 100 by over 10%, and the worst by 56%. Our own sum over the triangles stands in for the orbits where the usual sheets failed, where ρλ differs over tenfold between directions, or where the tensors at 0 and 295 K lie very far apart. In PBEsol, VASP with BoltzTraP2 repeated 131 cells of up to 8 atoms within a median 2.5% for equal paths and 5% for equal times, though a tenth were over about 20% off, and the worst 73%. The finer settings moved the mean transverse magnetoresistance at 100 T nm by a median 0.3% of itself and up to 20%, where it's over 0.001%. HSE06's k-mesh is twice as coarse as the others', and neither it nor the phonons' meshes were tested.", "lab_check": "Our Hall coefficients missed their lab check, which was fixed beforehand for equal paths. In 15 nonmagnetic compounds at room temperature, two of them silicides and none an aluminide, the main method's differed from the measured ones by a median 59%, with one sign wrong, and 5 of 14 elements' signs were wrong too. For equal times the compounds' differed by 57%, with no sign wrong. With the phonons' own scattering they differed by 39%, with no sign wrong, in the 14 that gave a value. Most of the measurements are of films or were read off figures, and three doubtful ones were left out. Other studies of three of our worst misses, which we looked for only afterwards, differ from those used by up to tenfold and lie nearer to ours, so these figures may overstate our errors up to twofold.", "doubts": ["Some of these results are doubtful; see the notes after them."], "with_the_phonons'_scattering": "Its phonons weren't calculated, so its stability is unchecked too.", "Hall_coefficient_at_295_K_for_assumed_scattering_1e-10_m3_C": {"r²SCAN": {"equal_mean_free_paths": {"field along a": 0.628, "field along c": 5.51, "mean": 2.25}, "equal_relaxation_times": {"field along a": 2.73, "field along c": 5.08, "mean": 3.52}}, "PBEsol": {"equal_mean_free_paths": {"field along a": 0.604, "field along c": 5.42, "mean": 2.21}, "equal_relaxation_times": {"field along a": 2.3, "field along c": 5.11, "mean": 3.24}}, "LAK": {"equal_mean_free_paths": {"field along a": 0.993, "field along c": 6.23, "mean": 2.74}, "equal_relaxation_times": {"field along a": 3.24, "field along c": 6.52, "mean": 4.33}}, "HSE06": {"equal_mean_free_paths": {"field along a": 0.559, "field along c": 6.34, "mean": 2.49}, "equal_relaxation_times": {"field along a": 2.76, "field along c": 5.7, "mean": 3.74}}, "r²SCAN with spin–orbit coupling": {"equal_mean_free_paths": {"field along a": 0.392, "field along c": 5.36, "mean": 2.05}, "equal_relaxation_times": {"field along a": 2.03, "field along c": 4.78, "mean": 2.94}}}, "its_mean_for_equal_paths": {"sign": "All 5 methods with a value have it positive, though they share that assumption.", "range_across_methods_1e-10_m3_C": 0.69, "as_percent_of_their_mean_size": 29.0}, "from_that_mean": {"r²SCAN": {"sign": "as of holes", "Hall_density_1e22_per_cm3": 2.77, "Hall_density_per_atom": 0.634, "Hall_mobility_for_each_nm_of_path_cm2_V_s": 1.12}, "PBEsol": {"sign": "as of holes", "Hall_density_1e22_per_cm3": 2.83, "Hall_density_per_atom": 0.648, "Hall_mobility_for_each_nm_of_path_cm2_V_s": 1.11}, "LAK": {"sign": "as of holes", "Hall_density_1e22_per_cm3": 2.28, "Hall_density_per_atom": 0.522, "Hall_mobility_for_each_nm_of_path_cm2_V_s": 1.36}, "HSE06": {"sign": "as of holes", "Hall_density_1e22_per_cm3": 2.51, "Hall_density_per_atom": 0.575, "Hall_mobility_for_each_nm_of_path_cm2_V_s": 1.25}, "r²SCAN with spin–orbit coupling": {"sign": "as of holes", "Hall_density_1e22_per_cm3": 3.05, "Hall_density_per_atom": 0.698, "Hall_mobility_for_each_nm_of_path_cm2_V_s": 0.987}}, "by_band_in_r²SCAN_for_equal_paths": {"about": "The bands near the Fermi level, upwards in energy, but for those with next to no part. Two that a screw axis sticks together on a face of the zone count as one.", "bands": [{"percent_of_the_conductivity": 0.2, "part_of_the_mean_Hall_coefficient_1e-10_m3_C": 0.107}, {"percent_of_the_conductivity": 7.4, "part_of_the_mean_Hall_coefficient_1e-10_m3_C": 0.536}, {"percent_of_the_conductivity": 9.8, "part_of_the_mean_Hall_coefficient_1e-10_m3_C": 0.664}, {"percent_of_the_conductivity": 15.9, "part_of_the_mean_Hall_coefficient_1e-10_m3_C": 0.638}, {"percent_of_the_conductivity": 22.5, "part_of_the_mean_Hall_coefficient_1e-10_m3_C": 1.1}, {"percent_of_the_conductivity": 44.3, "part_of_the_mean_Hall_coefficient_1e-10_m3_C": -0.795}]}, "magnetoresistance": {"about": "The rise of the resistivity in a field, in % and to no finer than 0.001, for equal paths. It depends only on the field times the path. A mean is over fields and currents along x, y and z. These values have no lab check.", "transverse_mean": {"r²SCAN": {"100 T nm": 1.9, "1000 T nm": 43.0}, "PBEsol": {"100 T nm": 1.9, "1000 T nm": 44.0}, "LAK": {"100 T nm": 1.8, "1000 T nm": 41.0}, "HSE06": {"100 T nm": 1.9, "1000 T nm": 43.0}, "r²SCAN with spin–orbit coupling": {"100 T nm": 4.4, "1000 T nm": 95.0}}, "longitudinal_mean": {"r²SCAN": {"100 T nm": 0.63, "1000 T nm": 9.1}, "PBEsol": {"100 T nm": 0.68, "1000 T nm": 10.0}, "LAK": {"100 T nm": 0.59, "1000 T nm": 7.7}, "HSE06": {"100 T nm": 0.66, "1000 T nm": 8.9}, "r²SCAN with spin–orbit coupling": {"100 T nm": 0.8, "1000 T nm": 9.8}}, "in_r²SCAN_at_100_T_nm": {"field along x": {"current along x": 0.36, "current along y": 0.47, "current along z": 3.8}, "field along y": {"current along x": 0.48, "current along y": 0.36, "current along z": 3.9}, "field along z": {"current along x": 1.3, "current along y": 1.3, "current along z": 1.2}}}, "Fermi_surface": {"r²SCAN": {"rho_lambda_1e-16_ohm_m2": {"along a": 16.5, "along c": 35.7, "mean": 20.1}, "mean_speed_1e5_m_s": 8.74, "ballistic_conductance_1e15_S_m2": {"(0001)": 0.247, "(10-10)": 0.411, "(11-20)": 0.417, "(10-11)": 0.412}}, "PBEsol": {"rho_lambda_1e-16_ohm_m2": {"along a": 16.6, "along c": 32.7, "mean": 19.8}, "mean_speed_1e5_m_s": 8.29, "ballistic_conductance_1e15_S_m2": {"(0001)": 0.26, "(10-10)": 0.411, "(11-20)": 0.417, "(10-11)": 0.412}}, "LAK": {"rho_lambda_1e-16_ohm_m2": {"along a": 16.1, "along c": 40.1, "mean": 20.1}, "mean_speed_1e5_m_s": 8.99, "ballistic_conductance_1e15_S_m2": {"(0001)": 0.232, "(10-10)": 0.418, "(11-20)": 0.422, "(10-11)": 0.418}}, "HSE06": {"rho_lambda_1e-16_ohm_m2": {"along a": 16.2, "along c": 36.7, "mean": 19.9}, "mean_speed_1e5_m_s": 9.59, "ballistic_conductance_1e15_S_m2": {"(0001)": 0.244, "(10-10)": 0.418, "(11-20)": 0.423, "(10-11)": 0.419}}, "r²SCAN with spin–orbit coupling": {"rho_lambda_1e-16_ohm_m2": {"along a": 16.6, "along c": 41.2, "mean": 20.7}, "mean_speed_1e5_m_s": 8.15, "ballistic_conductance_1e15_S_m2": {"(0001)": 0.22, "(10-10)": 0.404, "(11-20)": 0.41, "(10-11)": 0.403}}}, "at_0_K": {"Hall_coefficient_1e-10_m3_C": {"r²SCAN": {"equal_mean_free_paths": {"field along a": 0.591, "field along c": 5.24, "mean": 2.14}, "equal_relaxation_times": {"field along a": 2.76, "field along c": 5.04, "mean": 3.52}}}, "largest_change_of_a_component_with_finer_meshes_and_sheets_in_r²SCAN": {"equal_mean_free_paths": {"1e-10_m3_C": 0.004, "percent_of_the_largest_component": 0.1}, "equal_relaxation_times": {"1e-10_m3_C": 0.005, "percent_of_the_largest_component": 0.1}}}, "copper_calculated_likewise": {"Hall_coefficient_at_295_K_1e-10_m3_C": {"with_the_phonons'_scattering": {"r²SCAN": -0.399, "PBEsol": -0.389, "RPBE": -0.477}, "equal_mean_free_paths": {"r²SCAN": -0.357, "PBEsol": -0.358, "LAK": -0.35, "HSE06": -0.375}, "equal_relaxation_times": {"r²SCAN": -0.452, "PBEsol": -0.453, "LAK": -0.444, "HSE06": -0.472}}, "transverse_magnetoresistance_at_100_T_nm_percent": {"r²SCAN": 0.027, "PBEsol": 0.027, "LAK": 0.027, "HSE06": 0.028}}, "structure_in_r²SCAN": {"conventional_cell": {"lengths_A": [4.5202, 4.5202, 20.7217], "angles_deg": [90.0, 90.0, 120.0]}, "primitive_vectors_A": [[4.5202, 0.0, 0.0], [-2.2601, 3.9146, 0.0], [0.0, 0.0, 20.7217]], "fractional_sites": [["Li", 0.3333, 0.6667, 0.0001], ["Li", 0.6667, 0.3333, 0.5001], ["Au", 0.0, 0.0, 0.0484], ["Au", 0.0, 0.0, 0.5484], ["Au", 0.3333, 0.6667, 0.7283], ["Au", 0.6667, 0.3333, 0.2283], ["Au", 0.3333, 0.6667, 0.8681], ["Au", 0.6667, 0.3333, 0.3681], ["Sn", 0.0, 0.0, 0.1832], ["Sn", 0.0, 0.0, 0.6832], ["Sn", 0.0, 0.0, 0.4177], ["Sn", 0.0, 0.0, 0.9177], ["Sn", 0.3333, 0.6667, 0.3061], ["Sn", 0.6667, 0.3333, 0.8061], ["Sn", 0.3333, 0.6667, 0.5873], ["Sn", 0.6667, 0.3333, 0.0873]]}, "notes_on_the_results": {"doubts": ["In r²SCAN its ρλ differs 2.2-fold between directions, so a polycrystal's Hall coefficient can lie far from this mean."]}, "run_times": ["r²SCAN relaxation of the crystal, with a search for lower electronic states, in our DFT code (16 atoms): 139 s on 32 vCPUs (AMD EPYC).", "r²SCAN Fermi sheets at 295 K, with their orbits in a magnetic field, in our DFT code (16 atoms): 459 s on 16 vCPUs (Intel Xeon).", "r²SCAN Fermi sheets at 0 K, with their orbits in a magnetic field, in our DFT code, 2 runs (16 atoms): 147 to 273 s each on 16 vCPUs (Intel Xeon).", "PBEsol Fermi sheets at 295 K, with their orbits in a magnetic field, in our DFT code (16 atoms): 183 s on 16 vCPUs (Intel Xeon).", "LAK Fermi sheets at 295 K, with their orbits in a magnetic field, in our DFT code (16 atoms): 292 s on 16 vCPUs (Intel Xeon).", "HSE06 Fermi sheets at 295 K, with their orbits in a magnetic field, in our DFT code (16 atoms): 1,007 s on 16 vCPUs (Intel Xeon).", "r²SCAN with spin–orbit coupling Fermi sheets at 295 K, with their orbits in a magnetic field, in our DFT code, in which at least one calculation stopped for want of memory, 2 runs: 506 to 605 s each on 16 vCPUs (Intel Xeon).", "r²SCAN with spin–orbit coupling Fermi sheets at 295 K, with their orbits in a magnetic field, in our DFT code, in which at least one calculation stopped for want of memory: 441 s on 32 vCPUs (Intel Xeon).", "r²SCAN with spin–orbit coupling Fermi sheets at 295 K, with their orbits in a magnetic field, in our DFT code (16 atoms): 399 s on 32 vCPUs (AMD EPYC).", "r²SCAN with spin–orbit coupling Fermi sheets at 295 K, for the sum over their triangles, in our DFT code, in which at least one calculation stopped for want of memory: 689 s on 16 vCPUs (Intel Xeon).", "r²SCAN with spin–orbit coupling Fermi sheets at 295 K, for the sum over their triangles, in our DFT code (16 atoms): 356 s on 32 vCPUs (AMD EPYC)."]}